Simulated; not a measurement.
{"material": "amorphous Ni₅₀B₄₀Mo₁₀", "nominal_atomic_percent": {"B": 40.0, "Mo": 10.0, "Ni": 50.0}, "how_its_cells_were_made": "The learned potential PET-MAD-S 1.6 cooled 6 melts of about 100 atoms (starting temperature 2700 to 3000 K) at 74 to 84 K/ps, with its pressure corrected to DFT's, to 45% of their starting temperature, and then to 300 K in a few ps. VASP, in r²SCAN at one k-point, without spin, then relaxed each glass's atoms and volume at 0 K. So fast a quench leaves more disorder than a real glass has, and the composition may really crystallise or unmix.", "cell": "Number 4 of 6. One cell's values scatter about the glass's.", "atoms_in_the_cell": {"B": 40, "Mo": 10, "Ni": 50}, "structure": {"method": "A learned potential's quench, relaxed in r²SCAN by VASP.", "cubic_cell_side_angstrom": 9.701, "positions_angstrom": {"B": [[3.06, 4.23, 7.14], [5.72, 8.03, 3.3], [9.2, 0.27, 2.05], [5.59, 4.4, 0.15], [0.36, 8.58, 8.16], [0.32, 3.56, 0.77], [5.3, 3.61, 5.31], [8.29, 8.37, 5.66], [8.46, 1.67, 3.12], [7.31, 4.19, 7.4], [3.77, 0.14, 5.39], [2.02, 7.44, 1.4], [4.5, 0.29, 7.01], [5.88, 9.42, 0.32], [6.96, 4.36, 5.61], [0.48, 1.44, 6.45], [1.75, 0.23, 9.23], [2.22, 7.07, 5.47], [0.46, 5.51, 3.57], [2.29, 3.9, 0.81], [7.12, 5.64, 2.78], [3.99, 5.68, 3.41], [5.03, 6.16, 9.6], [5.02, 6.74, 6.23], [4.94, 1.77, 2.9], [0.97, 0.39, 3.7], [6.62, 1.37, 0.12], [8.67, 5.07, 8.01], [8.48, 8.36, 2.02], [3.47, 3.13, 5.12], [4.59, 0.68, 1.58], [0.25, 4.02, 4.64], [9.59, 5.97, 6.86], [0.38, 0.84, 0.62], [9.06, 5.05, 0.27], [7.38, 1.32, 4.63], [7.84, 1.56, 8.32], [3.16, 4.63, 2.16], [2.56, 2.67, 7.91], [1.44, 6.68, 9.5]], "Mo": [[6.79, 7.31, 1.05], [2.33, 9.69, 1.73], [4.44, 8.04, 1.41], [6.91, 3.18, 3.56], [6.7, 0.28, 2.49], [5.5, 7.87, 8.22], [6.11, 8.9, 5.5], [7.39, 6.43, 6.48], [4.03, 0.87, 9.19], [1.24, 4.66, 8.56]], "Ni": [[8.76, 9.56, 4.14], [2.77, 8.2, 9.09], [2.01, 3.91, 3.7], [0.82, 1.89, 2.32], [3.8, 3.68, 9.13], [4.21, 7.38, 4.42], [7.56, 7.51, 3.72], [3.26, 2.43, 1.78], [3.19, 5.88, 0.5], [6.83, 5.62, 8.83], [6.24, 0.55, 7.96], [6.23, 2.96, 8.66], [2.63, 1.51, 4.18], [0.57, 8.15, 2.86], [3.7, 5.2, 5.38], [8.28, 2.1, 1.16], [9.17, 6.77, 8.84], [9.68, 2.08, 4.66], [1.17, 5.37, 1.54], [0.47, 8.45, 0.46], [3.53, 8.23, 6.61], [5.22, 5.38, 1.9], [8.0, 9.57, 0.22], [5.63, 2.68, 1.26], [4.43, 3.64, 3.48], [9.06, 3.82, 6.41], [8.73, 3.25, 8.83], [8.31, 5.21, 4.39], [1.45, 7.12, 7.35], [4.25, 2.43, 6.89], [1.65, 2.24, 9.61], [2.24, 8.83, 4.54], [1.39, 5.24, 5.82], [5.39, 4.71, 7.0], [2.34, 0.75, 7.2], [0.48, 9.11, 6.25], [6.75, 2.54, 6.31], [3.6, 6.07, 7.82], [4.33, 9.55, 3.45], [1.75, 2.94, 6.1], [5.88, 5.65, 4.38], [0.05, 7.08, 5.07], [7.37, 4.45, 1.18], [0.02, 0.85, 8.31], [5.19, 1.57, 4.82], [9.27, 3.88, 2.67], [8.84, 6.3, 2.02], [2.18, 6.47, 3.47], [8.28, 0.84, 6.39], [8.05, 8.57, 7.68]]}}, "density": {"method": "The volume that VASP's r²SCAN gave after the learned potential's quench.", "known_error": "Against 31 measured amorphous metals it was 3% high on average, and its root-mean-square error in a change was 9%.", "g_per_cm3": 7.87}, "resistivity": {"method": "Calculated by the Kubo–Greenwood formula, in r²SCAN without spin, by our plane-wave PAW DFT code, at 500 eV on a shifted 3×3×3 mesh. The formula's delta function is broadened to a half-width of 0.1 eV at 1/e of its height. The conductivity is averaged over the axes. The structure is VASP's relaxed one, with no thermal motion, so the temperature enters only by the Fermi function. Spin–orbit coupling, localisation beyond the cell, and a real sample's impurities, voids and surfaces are left out.", "known_error": "It narrowly missed our bar on 93 measured amorphous metals with under 40% of Mn, Fe and Co. It was about 10% low on average, and the root-mean-square error of the logarithm was 26% (32% among films), against 53% for one constant. By a split made afterwards, the 71 that are based on transition metals give 21% against 28%, with 83% of clearly different pairs in the right order, where our bar is 85%. All ten that measure over 300 µΩ cm came out at 0.4 to 0.7 of that. Only one of the 93 held nitrogen, and none was a boride or phosphide of an early transition metal.", "at_300_k_microohm_cm": 179.0, "at_other_broadenings_microohm_cm": {"0.05 eV": 172.0, "0.2 eV": 177.0, "0.4 eV": 171.0}, "notes_on_the_results": {"cautions": ["Among the checked alloys that were calculated at 100 to 200 µΩ cm, one constant did as well as this method (22%), so a small difference from another such alloy may not be real."]}}, "density_of_states": {"method": "Our sums over the same levels, in r²SCAN without spin, by our plane-wave PAW DFT code, each broadened by exp(−x²/s²) with s = 0.15 eV, and counting both spins.", "known_error": "It wasn't checked against measurements. A measured Sommerfeld coefficient is larger than the bare one, by the electrons' coupling to vibrations and spins.", "at_the_fermi_level_per_ev_and_atom": 0.48}, "run_times": ["r²SCAN ground state and Kubo–Greenwood sums in our DFT code (100 atoms): 108 s on 16 vCPUs (AMD EPYC)."]}